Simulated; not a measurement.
{"formula": "Cs3(SeO4)F", "space_group": "I4/mcm", "property": "electric field gradients and quadrupole couplings", "method": {"name": "r²SCAN", "program": "dft", "known_error": "In our tests on 74 crystals, 83 quadrupole couplings of various elements lay typically 10% from the measured ones, and within 25% four times in five, though small ones can be far off."}, "notes": ["The gradients are for atoms at rest. Vzz is the tensor's principal value of largest size. A coupling is the size of eQVzz/h, for the isotope's tabulated quadrupole moment Q (Stone, IAEA, INDC(NDS)-0833, 2021). A site's number counts its element's sites in the structure's order.", "The remaining notes are on the crystal's structure and ground state.", "The gap in r²SCAN is typically 20 to 30% too narrow, by our tests."], "values": {"sites": {"Cs1": {"Vzz_1e21_V_per_m2": -3.26, "asymmetry": 0.0, "isotope": "133Cs", "quadrupole_coupling_size_MHz": 0.27, "highest_NQR_line_MHz": 0.058}, "Cs2": {"Vzz_1e21_V_per_m2": -7.48, "asymmetry": 0.37, "isotope": "133Cs", "quadrupole_coupling_size_MHz": 0.621, "highest_NQR_line_MHz": 0.131}, "Se": {"Vzz_1e21_V_per_m2": -0.43, "asymmetry": 0.0}, "O": {"Vzz_1e21_V_per_m2": 16.7, "asymmetry": 0.03, "Vzz_axis": "towards a neighbouring Se", "isotope": "17O", "quadrupole_coupling_size_MHz": 10.4, "highest_NQR_line_MHz": 3.11}, "F": {"Vzz_1e21_V_per_m2": 0.48, "asymmetry": 0.0}}}, "structure": {"cell": {"a": 8.116, "c": 12.264}, "sites": [["Cs", "4a", 0, 0, 0.25], ["Cs", "8h", 0.1912, 0.6912, 0], ["Se", "4b", 0, 0.5, 0.25], ["O", "16l", 0.1169, 0.6169, 0.3285], ["F", "4c", 0, 0, 0]], "relaxed_in": "r²SCAN", "starting_structure": "a guess, made by putting other elements into another crystal's structure, and relaxing or resizing it with learned potentials"}, "ground_state": {"method": "r²SCAN", "program": "dft", "energy_above_hull_meV_per_atom": 0, "magnetic_order": "none"}, "notes_on_the_results": {"notes": ["Among the atoms of O, Vzz lies along 4 different directions.", "By Löwdin's projections, O's p orbital along the axis of Vzz holds 1.36 electrons, and the two across it 1.78 each on average. These counts move charge from anions to cations, so they compare only between sites with like neighbours, and to about 0.03 electron. In our tests such counts followed large changes of a gradient, but not always those of about 10%."]}, "run_times": {"this_property": ["r²SCAN single point with electric field gradients (18 atoms, 5×5×5 k-mesh): 19 s on 4 vCPUs (Intel Xeon).", "r²SCAN single point (18 atoms, 5×5×5 k-mesh): 31 s on 4 vCPUs (Intel Xeon).", "Together these used 3.3 vCPU-minutes."]}}